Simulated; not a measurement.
{"formula": "PuNCl", "space_group": "R-3m", "property": "magnetic ground state among collinear orders", "method": {"name": "r²SCAN+rVV10", "program": "dft", "known_error": "On compounds of Ce, Yb and the actinides in our tests, it told rightly whether a magnet has a net moment or is an antiferromagnet in 29 of 41, and gave moments to 30 of 43 that have no magnetic order."}, "notes": ["The moments are spins alone, and a site's is that within a sphere whose radius is about 0.4 of its atom's shortest bond.", "A partly filled 5f shell has several states in r²SCAN, and a calculation can end in one that is up to 0.1 eV per atom above the lowest, with another gap and another ranking of the magnetic orders.", "The moments on plutonium are the spins alone, without the orbital moment, which opposes the spin and is usually as large or larger. The real moments on plutonium, and their order, may be quite different, or they may vanish.", "r²SCAN puts the filled 5f levels of plutonium too high and the empty ones too low, so the real gap may be much wider than r²SCAN's, as it was by 1.5 to 2 eV in our tests of three dioxides."], "caution": "Some of these results are doubtful; see the notes after them.", "structure": {"cell": {"a": 3.831, "c": 27.995}, "sites": [["Pu", "6c", 0, 0, 0.2168], ["N", "6c", 0, 0, 0.1367], ["Cl", "6c", 0, 0, 0.3852]], "relaxed_in": "r²SCAN+rVV10", "starting_structure": "a calculated one, made by putting other elements into a structure from the Materials Project or the Crystallography Open Database and relaxing it with the learned potential PET-OMat"}, "values": {"magnetic_order": "ferromagnetic", "kind_of_order_is_decided_in_this_method": false, "net_moment_μB_per_formula_unit": 4.0, "magnetisation_T": 0.79, "site_moments_μB": {"Pu": 3.65, "N": -0.23}, "list_of_orders": [{"order": "parallel spins", "energy_meV_per_magnetic_atom": 0}, {"order": "spins opposed in none of the Pu–Pu pairs at 3.57 Å, none at 3.59 Å and all at 6.87 Å", "energy_meV_per_magnetic_atom": 0.1}, {"order": "spins opposed in none of the Pu–Pu pairs at 3.57 Å, half at 3.59 Å and half at 6.87 Å", "energy_meV_per_magnetic_atom": 39}, {"order": "spins opposed in none of the Pu–Pu pairs at 3.57 Å, all at 3.59 Å and none at 6.87 Å", "energy_meV_per_magnetic_atom": 74}, {"order": "spins opposed in all of the Pu–Pu pairs at 3.57 Å, all at 3.59 Å and none at 6.87 Å", "energy_meV_per_magnetic_atom": 89}]}, "ground_state": {"method": "r²SCAN+rVV10", "program": "dft", "energy_above_hull_meV_per_atom": null}, "notes_on_the_results": {"notes": ["By their coarse meshes of k-points, the list's energies can be several meV off.", "The magnetic order is undecided, since the lowest states are too close to rank with confidence. One of them has opposed spins and no net moment, and the values are for another.", "This is the lowest state found from 18 collinear starts. The list's distances and energies, per Pu, are from rougher runs with fewer k-points, on the structure relaxed from parallel spins. With the full k-points, and relaxed only where that promised a gain, the best other state lies 0.2 meV per Pu higher. The list leaves out further states, from +74 up.", "An order of the f orbitals strains the crystal by up to 0.6% and shifts atoms by up to 0.04 Å, which is averaged out in the structure that is given. Before that averaging, half of Pu has 4 N (2 at 2.25, 1 at 2.28 and 1 at 2.33 Å) and half has 4 N (1 at 2.24 and 3 at 2.28 Å).", "The f electrons can settle in several states here, and a plain start needn't reach the lowest. So after a first relaxation and search of the magnetic orders, the DFT code searched for it, on coarse settings and with no symmetry imposed. The r²SCAN+rVV10 structure and order were then found again, starting from that search's orbitals, which may have less symmetry than the structure that is given. A lower state may still exist, as in a larger cell. The starts and orders that this record tells of are the second search's. Each search of the orbitals was also tried with a negligible U, of 10⁻⁶ eV, which can change where it ends. The crystal isn't compared with competing phases, since their orbitals weren't searched in that way. Even so, it lies at least about 8 meV per atom above another structure of this formula, one built by analogy with a form of UNCl. The ground state wasn't run with spin–orbit coupling, since such a run can't be started from chosen orbitals here."]}}